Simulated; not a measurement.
{"formula": "SrLa2ZnO5", "space_group": "I4/mcm", "property": "Bader charges", "method": {"name": "r²SCAN, with Bader's analysis of the density", "program": "our DFT code", "known_error": "In our tests on over 100 crystals, our DFT code's and VASP's mean charges of an element differed by 0.01 e in the median, and by about 0.3 e at most, in perchlorates, where our DFT code's match a calculation with all the electrons."}, "notes": ["A Bader charge is not an oxidation state: in a salt it's usually smaller, and in an alloy it also counts how the atoms share the space.", "Our own script averages the atoms' charges, and gives any maximum of the density on a bond between two like atoms of a non-metal or metalloid to those atoms.", "The remaining notes are on the crystal's structure and ground state.", "The gap in r²SCAN is typically 20 to 30% too narrow, by our tests."], "structure": {"cell": {"a": 6.839, "c": 11.403}, "sites": [["Sr", "4a", 0, 0, 0.25], ["La", "8h", 0.1732, 0.6732, 0], ["Zn", "4b", 0, 0.5, 0.25], ["O", "4c", 0, 0, 0], ["O", "16l", 0.1494, 0.6494, 0.3632]], "relaxed_in": "r²SCAN", "starting_structure": "a calculated one from the Alexandria database"}, "values": {"mean_charges_e": {"Sr": 1.63, "La": 2.06, "Zn": 1.2, "O": -1.39}, "mean_basin_volumes_Å3": {"Sr": 17.7, "La": 17.3, "Zn": 10.4, "O": 14.1}}, "ground_state": {"method": "r²SCAN", "program": "our DFT code", "energy_above_hull_meV_per_atom": 36, "magnetic_order": "none"}, "run_times": {"this_property": ["Our DFT code, r²SCAN single point with Bader charges (18 atoms, 144 k-points): 21 s on 4 vCPUs (AMD EPYC)."]}}